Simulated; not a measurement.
{"material": "amorphous SiO₂/largely crystalline HfO₂ with an oxide layer of 75% Ga and 25% Nb", "family": "dipole layers between amorphous silica and largely crystalline hafnia", "design": {"dopant": "Nb", "codopant": "Ga", "share": 75}, "added_cations_1e14_per_cm2": {"Ga": 5.44, "Nb": 1.81}, "method": "Learned potentials made this structure. NEP89 quenched the two films, and PET-MAD relaxed them, and then, with every mass set to 25 u, melted the middle of the stack at 5000 K, held it at 3200 K for 4.5 ps, cooled it to 1400 K in 9 ps and then to 100 K, and relaxed it. r²SCAN at 500 eV (PAW, Γ point, dipole correction) then relaxed it for up to 12 steps, towards 0.12 eV/Å. Atoms tagged 0 stayed where the potentials put them, and those tagged 2 moved as one body. The undoped stacks' and crystalline oxides' values were calculated beforehand in the DFT code, with the same PAW files. A threshold shift is the vacuum step of a blank, which is the same stack with a layer of HfO₂, less this stack's.", "check_against_measurements": "This method missed its check: for six elements, differences between mean shifts were 0.32 V off, where 0.25 was allowed and predicting no change gives 0.44. That supports a large change's direction, and not its size. The other quantities are unchecked. No measured shift was compared for Ga. No measured shift was compared for Nb.", "limits": "There is no silicon channel, gate metal or fixed charge, and the layer was put at the interface by hand. The potentials have no explicit long-range electrostatics. PET-MAD's energies favour large dipoles more than r²SCAN's do, so it probably exaggerates differences between layers. The slab's free faces can set its gap. The melt's height is fixed by an assumed volume for each oxide, which the added thickness mostly repeats.", "note": "This is one small glass. Its step scatters from glass to glass by 0.6 to 1.2 V, depending on the layer, so only the mean of many is a prediction. A state's shares are as the DFT code divides it among the atoms, and another division would give other shares.", "zero_of_the_shifts": "The blank only adds HfO₂ to HfO₂, which should shift nothing, yet its vacuum step lies 0.26 ± 0.05 V from that of the stack with no layer, for an unknown cause. So the zero of these shifts is unsure by about that much, and those from the blank were mostly more negative than the measured ones.", "threshold_shift_of_all_cells_V": {"mean": 0.107, "standard_error": 0.062, "cells": 126, "mean_from_the_stack_with_no_layer": 0.369}, "r2SCAN": {"vacuum_step_hafnia_less_silica_eV": -0.231, "slab_gap_eV": 3.325, "highest_filled_state_shares": {"O": 0.95, "Si": 0.0, "Hf": 0.05, "Ga": 0.0, "Nb": 0.0}, "lowest_empty_state_shares": {"O": 0.35, "Si": 0.0, "Hf": 0.06, "Ga": 0.03, "Nb": 0.56}, "threshold_shift_V": -1.392, "largest_force_left_eV_per_angstrom": 0.11, "dopants": {"Ga": {"effective_coordination_number": 3.89, "oxygen_bond_angstrom": 1.842, "share_of_its_oxygens_on_Si": 0.42, "share_of_its_oxygens_on_Hf": 0.42}, "Nb": {"effective_coordination_number": 5.46, "oxygen_bond_angstrom": 1.972, "share_of_its_oxygens_on_Si": 0.17, "share_of_its_oxygens_on_Hf": 0.67}}, "Si_O_Si_bridges": 42, "oxygens_on_one_Si": 12, "O_O_bonds": 0}, "structure_from_the_learned_potentials": {"cell_angstrom": [10.5, 10.5, 29.0], "elements": "O Si O Si O O O Si Si Si Si O O O O O O O Si O O O O O O O O Si Si O O O Si Si Si Si O O O O O Si O Si Si O O Si O O O Si Si Si O O Si O O O O O O O O O O Si Si O O Si O O O O Hf O Hf O Hf O O O O O O O Hf O O O O Hf O Hf Hf Hf Hf Hf O O O O O O O O Hf Hf O O O O O O O O Hf Hf O O Hf O Hf O O Hf O Hf O Hf O O Hf O Hf O Hf Hf O Hf O O O Ga O O O O Ga Ga O O O Nb O Ga O O O O O Ga Nb Ga", "tags": "1110001101110111100011001101110100101100111100011110000000010000010000011221121111111212211212212211222212111121112221121222222221121121221211221111111111111111111111", "positions_angstrom": [[7.604, 5.504, 13.18], [1.858, 2.455, 11.851], [9.999, 10.412, 12.105], [8.991, 2.382, 6.464], [5.299, 9.043, 7.364], [9.316, 6.219, 5.378], [0.393, 2.225, 11.162], [6.522, 1.988, 11.947], [4.609, 7.704, 7.946], [1.936, 5.332, 11.361], [9.107, 0.97, 16.374], [1.349, 10.485, 10.212], [9.418, 9.768, 7.726], [8.513, 9.949, 16.425], [7.336, 5.437, 10.206], [3.312, 6.333, 11.634], [4.422, 5.105, 9.656], [3.86, 3.095, 8.252], [1.38, 1.75, 6.823], [6.755, 5.609, 5.371], [2.031, 4.041, 12.298], [4.591, 7.681, 9.576], [10.026, 8.776, 5.377], [5.055, 3.831, 6.112], [4.719, 8.468, 13.838], [9.131, 0.822, 9.768], [8.08, 2.36, 7.818], [4.645, 6.407, 10.564], [10.028, 6.963, 10.839], [8.637, 7.199, 11.649], [10.437, 7.407, 7.576], [7.872, 2.017, 12.862], [5.292, 5.45, 6.044], [2.692, 6.386, 6.395], [2.583, 0.859, 9.548], [8.342, 5.941, 9.004], [5.784, 6.63, 11.704], [9.791, 5.772, 9.746], [0.071, 2.704, 6.737], [8.96, 0.892, 5.76], [1.952, 4.704, 9.871], [10.437, 0.69, 10.762], [0.775, 6.398, 11.714], [8.451, 8.9, 15.186], [9.948, 10.167, 6.228], [8.339, 5.241, 7.563], [8.464, 3.611, 5.545], [7.721, 1.4, 9.132], [5.746, 0.585, 12.304], [1.908, 5.776, 16.494], [5.096, 10.296, 15.457], [4.161, 2.634, 6.73], [5.199, 0.071, 7.878], [8.218, 5.172, 5.944], [0.951, 0.298, 6.225], [2.693, 2.35, 6.058], [10.4, 7.28, 5.945], [2.547, 5.174, 7.488], [3.906, 0.121, 8.857], [10.348, 8.344, 10.018], [8.208, 7.57, 8.845], [5.4, 6.366, 7.411], [3.919, 6.022, 5.361], [6.625, 0.3, 8.586], [1.715, 1.569, 8.387], [2.961, 1.954, 10.722], [4.995, 1.237, 6.752], [9.597, 8.398, 8.576], [3.162, 4.442, 8.816], [3.12, 7.67, 7.289], [1.366, 6.71, 5.544], [7.385, 6.132, 11.726], [10.44, 4.331, 18.176], [1.873, 9.697, 23.635], [1.874, 6.199, 23.639], [6.612, 4.344, 15.098], [4.617, 4.428, 19.337], [1.871, 2.696, 23.635], [0.729, 7.312, 15.661], [0.248, 6.398, 20.066], [4.459, 0.782, 19.47], [3.133, 9.72, 20.054], [4.408, 7.236, 16.388], [5.152, 6.287, 19.897], [5.585, 3.278, 12.295], [4.278, 4.449, 21.625], [9.907, 5.801, 14.958], [9.527, 4.454, 21.624], [3.023, 7.947, 23.21], [10.418, 7.374, 17.667], [0.367, 9.641, 19.822], [9.531, 7.946, 21.626], [2.595, 7.491, 18.895], [3.02, 0.947, 23.208], [6.798, 0.949, 21.822], [1.292, 5.922, 18.495], [0.437, 9.697, 22.106], [5.688, 6.198, 22.11], [4.412, 8.14, 19.525], [1.903, 9.517, 18.54], [9.524, 0.953, 21.623], [1.553, 4.449, 21.821], [9.564, 9.701, 23.574], [9.562, 2.701, 23.575], [8.094, 6.423, 19.465], [9.566, 6.198, 23.581], [10.203, 1.173, 17.582], [2.66, 1.113, 18.317], [3.848, 1.335, 16.351], [8.518, 4.54, 19.016], [6.802, 4.45, 21.819], [2.63, 0.08, 15.262], [0.493, 2.227, 19.919], [5.295, 1.653, 17.726], [4.274, 0.948, 21.625], [7.125, 6.198, 23.638], [4.315, 9.7, 23.583], [4.032, 9.532, 17.673], [6.397, 3.274, 16.844], [8.269, 0.949, 23.207], [5.648, 9.714, 19.948], [4.315, 6.196, 23.578], [8.274, 7.948, 23.209], [1.558, 7.948, 21.819], [3.02, 4.446, 23.209], [7.121, 2.7, 23.636], [6.805, 7.947, 21.821], [5.684, 2.7, 22.109], [7.124, 9.697, 23.636], [9.312, 0.925, 19.576], [4.099, 5.302, 14.271], [5.686, 9.697, 22.11], [6.533, 4.19, 18.656], [8.374, 9.682, 19.313], [0.435, 2.699, 22.106], [8.308, 2.57, 19.48], [8.272, 4.449, 23.209], [1.549, 0.948, 21.818], [1.256, 2.762, 18.199], [0.437, 6.2, 22.109], [2.53, 4.254, 18.919], [9.316, 7.939, 19.472], [4.28, 7.954, 21.628], [4.311, 2.698, 23.578], [7.686, 9.754, 13.972], [3.69, 5.544, 16.119], [8.136, 4.87, 16.894], [1.979, 1.65, 13.206], [5.04, 2.626, 20.081], [9.953, 8.574, 14.754], [5.774, 10.028, 13.748], [3.802, 6.934, 13.443], [1.85, 8.734, 16.638], [6.935, 2.128, 10.359], [4.554, 4.425, 17.234], [3.697, 8.841, 15.762], [2.42, 7.609, 14.48], [5.264, 3.848, 13.946], [1.969, 2.446, 16.193], [9.951, 1.081, 14.904], [7.928, 2.03, 16.42], [7.631, 7.516, 15.479], [4.86, 2.607, 15.26], [1.336, 1.332, 14.833], [8.102, 5.676, 15.169], [8.891, 0.625, 13.298]]}, "structure_after_r2SCAN": {"cell_angstrom": [10.5, 10.5, 29.0], "elements": "O Si O Si O O O Si Si Si Si O O O O O O O Si O O O O O O O O Si Si O O O Si Si Si Si O O O O O Si O Si Si O O Si O O O Si Si Si O O Si O O O O O O O O O O Si Si O O Si O O O O Hf O Hf O Hf O O O O O O O Hf O O O O Hf O Hf Hf Hf Hf Hf O O O O O O O O Hf Hf O O O O O O O O Hf Hf O O Hf O Hf O O Hf O Hf O Hf O O Hf O Hf O Hf Hf O Hf O O O Ga O O O O Ga Ga O O O Nb O Ga O O O O O Ga Nb Ga", "tags": "1110001101110111100011001101110100101100111100011110000000010000010000011221121111111212211212212211222212111121112221121222222221121121221211221111111111111111111111", "positions_angstrom": [[7.624, 5.278, 13.08], [1.84, 2.42, 11.84], [9.991, 10.322, 12.031], [8.991, 2.382, 6.464], [5.299, 9.043, 7.364], [9.316, 6.219, 5.378], [0.379, 2.183, 11.145], [6.544, 1.809, 11.917], [4.609, 7.704, 7.946], [1.92, 5.297, 11.349], [9.186, 0.667, 16.288], [1.363, 10.458, 10.186], [9.418, 9.768, 7.726], [8.573, 9.657, 16.32], [7.338, 5.38, 10.16], [3.317, 6.256, 11.586], [4.441, 5.091, 9.611], [3.86, 3.095, 8.252], [1.38, 1.75, 6.823], [6.755, 5.609, 5.371], [1.982, 4.005, 12.283], [4.594, 7.664, 9.575], [10.026, 8.776, 5.377], [5.055, 3.831, 6.112], [4.764, 8.257, 13.715], [9.17, 0.789, 9.708], [8.08, 2.36, 7.818], [4.65, 6.373, 10.542], [10.02, 6.946, 10.847], [8.616, 7.13, 11.647], [10.437, 7.407, 7.576], [7.847, 1.846, 12.901], [5.292, 5.45, 6.044], [2.692, 6.386, 6.395], [2.585, 0.853, 9.544], [8.342, 5.941, 9.004], [5.798, 6.537, 11.675], [9.792, 5.768, 9.734], [0.071, 2.704, 6.737], [8.96, 0.892, 5.76], [1.949, 4.679, 9.858], [10.446, 0.65, 10.734], [0.778, 6.378, 11.698], [8.511, 8.621, 15.071], [9.948, 10.167, 6.228], [8.339, 5.241, 7.563], [8.464, 3.611, 5.545], [7.752, 1.373, 9.116], [5.821, 0.358, 12.182], [1.972, 5.476, 16.338], [5.152, 10.051, 15.343], [4.161, 2.634, 6.73], [5.199, 0.071, 7.878], [8.218, 5.172, 5.944], [0.951, 0.298, 6.225], [2.693, 2.35, 6.058], [10.4, 7.28, 5.945], [2.547, 5.174, 7.488], [3.906, 0.121, 8.857], [10.333, 8.33, 10.022], [8.208, 7.57, 8.845], [5.4, 6.366, 7.411], [3.919, 6.022, 5.361], [6.625, 0.3, 8.586], [1.715, 1.569, 8.387], [2.949, 1.956, 10.702], [4.995, 1.237, 6.752], [9.597, 8.398, 8.576], [3.162, 4.442, 8.816], [3.12, 7.67, 7.289], [1.366, 6.71, 5.544], [7.394, 6.018, 11.701], [10.54, 3.989, 18.07], [2.022, 9.325, 23.511], [2.023, 5.827, 23.515], [6.679, 4.097, 15.014], [4.718, 4.07, 19.234], [2.02, 2.325, 23.511], [0.799, 7.028, 15.535], [0.396, 6.051, 19.941], [4.587, 0.429, 19.341], [3.258, 9.363, 19.931], [4.471, 6.942, 16.18], [5.262, 5.922, 19.775], [5.555, 3.059, 12.217], [4.427, 4.078, 21.502], [9.967, 5.527, 14.815], [9.676, 4.083, 21.5], [3.173, 7.576, 23.087], [10.508, 7.032, 17.537], [0.484, 9.285, 19.71], [9.68, 7.575, 21.502], [2.718, 7.157, 18.729], [3.169, 0.576, 23.084], [6.948, 0.578, 21.698], [1.399, 5.595, 18.352], [0.587, 9.325, 21.982], [5.838, 5.827, 21.986], [4.521, 7.774, 19.426], [2.015, 9.201, 18.432], [9.673, 0.582, 21.499], [1.702, 4.078, 21.697], [9.713, 9.329, 23.45], [9.711, 2.33, 23.451], [8.219, 6.054, 19.389], [9.715, 5.827, 23.457], [10.29, 0.828, 17.485], [2.771, 0.787, 18.215], [3.922, 1.066, 16.231], [8.627, 4.173, 18.919], [6.952, 4.079, 21.696], [2.7, -0.187, 15.092], [0.611, 1.866, 19.818], [5.376, 1.353, 17.591], [4.423, 0.577, 21.501], [7.274, 5.827, 23.514], [4.464, 9.328, 23.459], [4.117, 9.232, 17.515], [6.48, 2.965, 16.729], [8.418, 0.578, 23.083], [5.762, 9.347, 19.806], [4.464, 5.825, 23.455], [8.423, 7.576, 23.085], [1.707, 7.577, 21.695], [3.169, 4.075, 23.085], [7.271, 2.329, 23.512], [6.954, 7.576, 21.697], [5.834, 2.328, 21.985], [7.273, 9.326, 23.512], [9.424, 0.551, 19.474], [4.15, 5.041, 14.16], [5.835, 9.326, 21.986], [6.635, 3.853, 18.53], [8.491, 9.31, 19.212], [0.584, 2.328, 21.982], [8.417, 2.198, 19.359], [8.421, 4.078, 23.085], [1.698, 0.576, 21.695], [1.357, 2.435, 18.117], [0.586, 5.828, 21.986], [2.626, 3.929, 18.796], [9.438, 7.57, 19.365], [4.429, 7.583, 21.504], [4.461, 2.327, 23.454], [7.733, 9.503, 13.877], [3.758, 5.238, 16.016], [8.251, 4.572, 16.792], [1.987, 1.571, 13.155], [5.168, 2.267, 19.956], [10.008, 8.298, 14.628], [5.822, 9.795, 13.635], [3.89, 6.7, 13.407], [1.91, 8.467, 16.513], [7.01, 2.067, 10.365], [4.628, 4.117, 17.121], [3.752, 8.584, 15.651], [2.455, 7.36, 14.345], [5.325, 3.618, 13.876], [2.034, 2.15, 16.114], [10.008, 0.813, 14.821], [8.024, 1.741, 16.314], [7.697, 7.242, 15.39], [4.94, 2.328, 15.141], [1.39, 1.063, 14.749], [8.178, 5.403, 15.099], [8.884, 0.442, 13.273]]}, "run_times": ["melt and quench of 2 cells with the learned potential PET-MAD, 64 runs (166 atoms): 2,062 to 4,913 s each on 4 vCPUs (AMD EPYC, Intel Xeon).", "r²SCAN relaxation, 128 runs (166 atoms): 105 to 1,262 s each on 16 vCPUs (AMD EPYC, Intel Xeon).", "HSE06 single point, 4 runs (166 atoms): 441 to 734 s each on 16 vCPUs (AMD EPYC)."]}